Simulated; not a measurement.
{"property": "binding of a point defect to a dislocation", "host": "GaP", "host_structure": "zinc-blende", "dislocation": "Lomer edge dislocation", "burgers_vector": "1/2⟨110⟩, 3.86 Å long", "line": "⟨110⟩", "glide_plane": "{001}", "core": "P core", "form": "5/7 ring (rings as seen along the line)", "defect": "In in place of Ga", "series": ["Substitutes for Ga, and its vacancy, at the Lomer edge dislocation (P core) in GaP, by defect", "In in place of Ga at the dislocations of GaP, by dislocation"], "definition": "The defect's energy in the perfect crystal less that at its best place found at the core, each over the same cell without it, so that a positive value means attraction. The defect is defined by the atoms added and removed, and may take any shape. The main value has the Fermi level at the middle of each method's own gap, and on each side the charge that HSE06 makes stable there, among those found. The cores' own bands keep their filling.", "cell": "A periodic cell of 560 atoms, 15.4 Å long along the line, has two straight dislocations of opposite sign. Each lies 19 Å from the nearest other, and the cell was strained to cancel its mean stress, except along the line. The two cores are chemically unlike, and can carry opposite charges, which shifts each one's electrostatic potential. One dislocation takes the defect.", "method": "Plane-wave PAW DFT in our DFT code, at 0 K, with no vibrations or spin–orbit coupling. Every run has a cutoff of 330 eV (the middle of its fade, and below the program's default for many elements) and Gaussian smearing of 0.01 eV. r²SCAN relaxed the structures, at its own lattice. The values in HSE06 and a dielectric-dependent r²SCAN hybrid (10.7% exact exchange, which is 1/ε∞ in r²SCAN) are single points on those. Each supercell's energy follows our DFT code's search for lower electronic states, magnetic ones included. The reference is a perfect supercell of 576 atoms with the same length along the line. Forces are under 0.02 eV/Å, at the k-point (¼, ¼, ¼). Charged cells have Kumagai and Oba's correction, with r²SCAN's static permittivity (a mean of 11.4), and the two cells are aligned by the potential at the atoms farthest from the cores. A charge counts only where our own test finds its carriers bound to the defect, and not spread through the cell or along a core. A carrier that only a hybrid's own relaxation would trap is missed.", "search": "At the core the learned potential PET-MAD made 56 relaxations, from unlike sites and from random leaps. At each charge of the main search another learned potential relaxed 35 starts. DFT relaxed 14 structures: the lowest of those and some sites picked for their strain or bonding, and at other charges its own lowest and some with a bond opened. The perfect crystal was searched likewise, with 3 in DFT.", "known_errors": "This kind of calculation missed its small check against measurements. In Si, r²SCAN binds neutral O 44% and neutral B 90% more strongly than measured, and neutral Au 53% more weakly, though measurements average over sites. A weaker check of sites, mostly against images of nitride alloys, passed with 9 of 10: in eight cases in GaN, AlN and diamond (four from one experiment) r²SCAN puts the solute on the observed side of the core, as its size alone would, and in GaN it picks the dislocation that gathers more Al, but not the one that gathers more Mg. Binding energies in other hosts, and the charge levels, are unchecked. In 15 repeats, a cell with 1.8 times the atoms changed r²SCAN's binding by 0.025 eV (3%) on average, and by up to 0.08 eV (20%) for a charged dopant in GaAs. In 5, a longer line changed it by 0.016 eV (1%) on average. In 29 random cases, two searches from different seeds, one twice as wide and neither with exchanges of atoms, gave main values within 0.05 eV in 25. For a vacancy and an interstitial in SiC they differed by 0.6 and 0.7 eV (19 and 66%). In 6 cases the energy at some charge differed by over 0.1 eV, so the other charges and the levels are less sure. On 67 bindings in 14 semiconductors, r²SCAN in VASP differed by 0.024 eV (2%) on average, and at most by 0.18 eV (43%), for Cu in InP. That leaves out five in which VASP ended in another spin state, and those in which it gave no value. In 58 tests of r²SCAN, PBEsol and RPBE on small cells, these settings gave forces within 0.5% of those at 600 eV with the default cores.", "doubts": ["Some of these results are doubtful; see the notes after them."], "charge": {"at_the_core": 0, "in_the_perfect_crystal": 0}, "binding_energy_eV": {"r²SCAN": 0.66, "HSE06": 0.63, "dielectric-dependent r²SCAN hybrid": 0.66}, "by_charge": {"+2": {"r²SCAN at the core": "leaves holes in a band", "r²SCAN in the perfect crystal": "leaves holes in a band"}, "0": {"r²SCAN at the core": "4 P at 2.56–2.66 Å, 0.0 μB", "r²SCAN in the perfect crystal": "4 P at 2.50 Å, 0.0 μB", "binding_eV": {"r²SCAN": 0.66, "HSE06": 0.63}}, "−2": {"r²SCAN at the core": "leaves electrons in a band", "r²SCAN in the perfect crystal": "leaves electrons in a band"}}, "charge_levels": {"about": "Transitions between the charges that count, in eV above the perfect crystal's valence edge, so with no shallow, hydrogen-like ones. HSE06 has only the charges that r²SCAN makes stable in or near its gap, at the core or in the crystal. The core's are given only within the window in which the clean core stays neutral, as judged by the clean array's bands and by opening a bond to trap two carriers.", "r²SCAN": {"crystal's_gap": 1.85, "in_the_perfect_crystal": "none found", "window": [0.34, 1.14], "at_the_core": "none found", "binding_eV_with_the_Fermi_level_at_the_window's_ends": [0.66, 0.66]}, "HSE06": {"crystal's_gap": 2.23, "in_the_perfect_crystal": "none found", "window": [0.37, 1.59], "at_the_core": "none found", "binding_eV_with_the_Fermi_level_at_the_window's_ends": [0.63, 0.63]}}, "by_place": {"about": "r²SCAN's binding at each unlike place that it relaxed, with the charge 0 there and in the perfect crystal. ", "columns": ["x from the core's middle (Å)", "y", "the clean site's volume (% over the crystal's)", "nearest atoms", "binding (eV)"], "rows": [[0.0, -3.4, 18.0, "4 P at 2.56–2.66 Å", 0.66], [4.2, -3.6, 5.6, "4 P at 2.53–2.59 Å", 0.34], [2.6, -0.9, 7.6, "4 P at 2.52–2.63 Å", 0.31], [9.5, 7.3, 0.0, "4 P at 2.48–2.52 Å", 0.0, "between the dislocations"], [0.0, 5.1, -8.8, "4 P at 2.42–2.44 Å", -0.56]]}, "structures_in_r²SCAN": {"about": "Of the main states. Atoms are given in Å from the guest, with z along the line, and at the core y normal to {001}. The crystal's nearest neighbours are 2.36 Å apart. A Löwdin charge depends on its basis, and suits only a comparison of the two places.", "clean_core": {"period_ang": 3.86, "in_7.71_ang_of_line": {"rings_of_3_4_5_or_7_atoms": {"5": 4, "7": 4}, "atoms_without_their_four_usual_neighbours": {"P bonded to 3 Ga and 1 P": 4}}, "shortest_and_longest_bonds_ang": {"Ga–P": [2.26, 2.55], "P–P": [2.24, 2.24]}, "least_and_greatest_bond_angle_deg": [94, 128]}, "at_the_core": {"ang_from_the_core's_middle": 3.4, "side": "away from the extra half-plane (stretched)", "clean_site's_Voronoi_volume_percent_over_the_crystal's": 18.0, "clean_site's_neighbours": {"P": 4}, "nearest_atoms": "4 P at 2.56–2.66 Å", "ang_off_its_site": 0.08, "host_atoms_that_moved_over_0.3_bonds": 0, "Lowdin_charge_e": 0.33, "moment_added_to_the_cell_muB": 0.0, "atoms": ["In 0.00 0.00 0.00", "P 0.00 -1.58 2.01", "P 0.00 -1.58 -2.02", "P -2.33 1.30 0.00", "P 2.33 1.30 0.00", "Ga 0.00 -0.09 3.88", "Ga 0.00 -0.09 -3.88", "Ga -1.98 -3.00 1.94", "Ga 1.98 -3.00 1.94", "Ga 1.98 -3.00 -1.95", "Ga -1.98 -3.00 -1.95", "Ga -2.62 2.61 1.95", "Ga 2.62 2.61 1.95", "Ga -2.62 2.61 -1.95", "Ga 2.62 2.61 -1.95", "Ga -4.17 -0.22 0.00", "Ga 4.17 -0.22 0.00"]}, "in_the_perfect_crystal": {"nearest_atoms": "4 P at 2.50 Å", "ang_off_its_site": 0.0, "host_atoms_that_moved_over_0.3_bonds": 0, "Lowdin_charge_e": 0.32, "moment_added_to_the_cell_muB": 0.0, "relaxation_volume_from_the_cell's_pressure_ang3": 10.0, "atoms": ["In 0.00 0.00 0.00", "P 1.18 -0.84 -2.04", "P 1.18 -0.84 2.04", "P 0.00 2.50 0.00", "P -2.36 -0.84 0.00", "Ga 0.00 0.00 -3.89", "Ga 0.00 0.00 3.89", "Ga 2.25 3.18 0.00", "Ga -1.12 3.18 1.95", "Ga -3.38 0.00 1.95", "Ga -3.38 0.00 -1.95", "Ga -2.25 -3.18 0.00", "Ga -1.12 3.18 -1.95", "Ga 3.37 0.00 -1.95", "Ga 3.37 0.00 1.95", "Ga 1.13 -3.18 -1.95", "Ga 1.13 -3.18 1.95"]}}, "notes_on_the_results": {"doubts": ["So whatever happens over about 5 Å from a core may owe more to the cell than to a lone dislocation."]}, "run_times": ["r²SCAN relaxation of the host alone in the dipole's cell, with a search for lower electronic states, in our DFT code (560 atoms): 37 s on one H200.", "a search of a defect's sites and shapes, with the learned potential PET-MAD, 2 runs (560 to 576 atoms): 252 to 264 s each on 16 vCPUs (Intel Xeon).", "r²SCAN relaxation of the defect in the dipole's cell, with a search for lower electronic states, in our DFT code, 14 runs (560 atoms): 40 to 77 s each on one H100.", "relaxations with a learned potential, and not DFT, 6 runs (560 to 576 atoms): 3 to 5 s each on one shared H100.", "HSE06 single point of the defect in the dipole's cell, with a search for lower electronic states, in our DFT code (560 atoms): 82 s on one H100.", "HSE06 single point of the host alone in the dipole's cell, with a search for lower electronic states, in our DFT code (560 atoms): 84 s on one H200.", "r²SCAN relaxation of carriers that the clean core traps, in the dipole's cell, with a search for lower electronic states, in our DFT code, 2 runs (560 atoms): 68 to 69 s each on one H200.", "dielectric-dependent r²SCAN hybrid single point of the defect in the dipole's cell, with a search for lower electronic states, in our DFT code (560 atoms): 108 s on one H100.", "dielectric-dependent r²SCAN hybrid single point of the host alone in the dipole's cell, with a search for lower electronic states, in our DFT code (560 atoms): 104 s on one H200.", "r²SCAN relaxation of the host alone in the perfect supercell, with a search for lower electronic states, in our DFT code (576 atoms): 35 s on one H200.", "r²SCAN relaxation of the defect in the perfect supercell, with a search for lower electronic states, in our DFT code, 3 runs (576 atoms): 41 to 51 s each on one H100.", "HSE06 single point of the defect in the perfect supercell, with a search for lower electronic states, in our DFT code (576 atoms): 90 s on one H100.", "HSE06 single point of the host alone in the perfect supercell, with a search for lower electronic states, in our DFT code (576 atoms): 79 s on one H200.", "dielectric-dependent r²SCAN hybrid single point of the defect in the perfect supercell, with a search for lower electronic states, in our DFT code (576 atoms): 122 s on one H100.", "dielectric-dependent r²SCAN hybrid single point of the host alone in the perfect supercell, with a search for lower electronic states, in our DFT code (576 atoms): 112 s on one H200."]}